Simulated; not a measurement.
{"formula": "V6Mo5Al", "space_group": "Immm", "property": "orbital make-up of the electronic states", "method": {"name": "r²SCAN, with Löwdin's projections of the states", "program": "our DFT code", "known_error": "In our tests on 61 crystals, our DFT code and VASP agreed within 0.05 eV on a centre and 1 point on a share nine times in ten, but another choice of orbitals often changes a share by 10 to 60% of itself, and typically moves a centre by 0.1 eV, or by 0.3 for an early metal's d and 0.7 for a metal's p."}, "notes": ["Our DFT code projects the states on free atoms' orbitals, made orthogonal by Löwdin's method, and our own script averages over energy, so counts and shares are approximate.", "A shell's centre is the mean energy of the middle 80% of its filled states, over all its element's atoms, and its marks are the means around their 10% and 90% points. Its count includes its share of the bonds, so a formally empty shell has one too.", "Energies are from the Fermi level, and states are counted down to −17 eV. A shell may have gaps between its marks, so its centre is a mean and needn't be a level. Weight in a distant band can pull a mark far out, and the centre too.", "Densities of states are of both spins, and are converged to about 5%, except beside narrow peaks and in dips. Those at the Fermi level are averaged over about 0.1 eV, so beside a steep edge they take in its tail.", "The rest of the states lies in shells that aren't named, such as most elements' outer s, or in no orbital, as between the atoms. Most metals' empty p shells aren't projected on, so their neighbours' counts and shares take in part of that weight."], "structure": {"cell": {"a": 4.295, "b": 6.137, "c": 12.998}, "sites": [["V", "4g", 0, 0.2383, 0], ["V", "8l", 0, 0.2543, 0.3309], ["Mo", "2b", 0, 0.5, 0.5], ["Mo", "4i", 0, 0, 0.169], ["Mo", "4j", 0.5, 0, 0.341], ["Al", "2c", 0.5, 0.5, 0]], "relaxed_in": "r²SCAN", "starting_structure": "a calculated one from the Alexandria database"}, "values": {"filled_shells": {"V 3d": {"electrons_per_atom": 3.9, "centre_eV": -1.73, "lower_mark_eV": -3.6, "upper_mark_eV": -0.4}, "Mo 4d": {"electrons_per_atom": 5.4, "centre_eV": -2.24, "lower_mark_eV": -3.9, "upper_mark_eV": -0.7}, "Al 3p": {"electrons_per_atom": 2.5, "centre_eV": -2.93, "lower_mark_eV": -4.9, "upper_mark_eV": -0.9}}, "states_at_the_fermi_level_per_eV_per_atom": 0.69, "mean_states_per_eV_per_atom_in_ranges_from_the_fermi_level": {"−1.5 to 0 eV": 1.17, "−0.3 to 0 eV": 0.83, "0 to 0.3 eV": 0.63, "0 to 1.5 eV": 0.69}, "shares_at_the_fermi_level_percent": {"V 3d": 56, "Mo 4d": 24, "Al 3p": 3, "the rest": 17}, "states_at_the_fermi_level_per_eV_per_atom_of_its_element": {"V 3d": 0.78, "Mo 4d": 0.39, "Al 3p": 0.24}}, "ground_state": {"method": "r²SCAN", "program": "our DFT code", "energy_above_hull_meV_per_atom": 14, "magnetic_order": "none"}, "notes_on_the_results": {"notes": ["Within 1.5 eV of the Fermi level the density of states, per eV and atom and averaged over about 0.1 eV, is highest (1.44) at −0.70 eV. It stays above half of that from −2.58 to −0.03 eV, which reaches beyond those 1.5 eV. Within 1.5 eV of the Fermi level it is lowest (0.54) at +1.25 eV."]}, "run_times": {"this_property": ["Our DFT code, r²SCAN single point with density of states (12 atoms, 9×9×9 k-mesh, 16×16×16 k-mesh for the density of states): 59 s on 16 vCPUs (AMD EPYC)."]}}